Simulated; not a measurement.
{"formula": "SmFe2Ge2", "space_group": "I4/mmm", "property": "magnetic ground state among collinear orders", "method": {"name": "r²SCAN", "program": "our DFT code", "known_error": "On metals of V to Ni other than oxides and halides in our tests, it told rightly whether a magnet has a net moment or is an antiferromagnet in 82 of 96, made strong magnets' net moments 14% too large on average, and gave moments to 13 of 22 that have no magnetic order. Its competing phases and elements may have used one too. Put on one zero, their energies agreed within 0.13 meV per atom in nine of ten, but about one magnetic run in fifty ended in another state."}, "notes": ["The moments are spins alone, and a site's is that within a sphere whose radius is about 0.4 of its atom's shortest bond.", "Moments that are too large can reverse the polarisation's sign, as they do in iron.", "Sm is calculated as trivalent, with its 4f electrons held in the core, so their moment and levels are left out. Its PAW file is pslibrary's, regenerated with an added f projector that was set by agreement with VASP.", "In our tests r²SCAN made most magnetic metals' net moments too large, a few by over half. A weak moment can be several times too large, and even a large one may not be real."], "caution": "Some of these results are doubtful; see the notes after them.", "structure": {"cell": {"a": 3.968, "c": 10.902}, "sites": [["Sm", "2a", 0, 0, 0], ["Fe", "4d", 0, 0.5, 0.25], ["Ge", "4e", 0, 0, 0.3838]], "relaxed_in": "r²SCAN", "starting_structure": "a calculated one from the Materials Project"}, "values": {"magnetic_order_without_4f_moments": "ferromagnetic", "kind_of_order_is_decided_in_this_method": true, "net_moment_without_4f_moments_μB_per_formula_unit": 5.31, "magnetisation_without_4f_moments_T": 0.72, "site_moments_without_4f_moments_μB": {"Fe": 2.79, "Ge": -0.06}, "spin_polarisation_at_fermi_level_percent_without_4f_moments": -14, "list_of_orders": [{"order": "parallel spins", "energy_meV_per_magnetic_atom": 0}, {"order": "spins opposed in none of the Fe–Fe pairs at 2.81 Å and half at 5.45 Å", "energy_meV_per_magnetic_atom": 13.6}, {"order": "spins opposed in none of the Fe–Fe pairs at 2.81 Å and all at 5.45 Å", "energy_meV_per_magnetic_atom": 28}, {"order": "spins opposed in half of the Fe–Fe pairs at 2.81 Å and all at 5.45 Å", "energy_meV_per_magnetic_atom": 128}, {"order": "spins opposed in all of the Fe–Fe pairs at 2.81 Å and none at 5.45 Å", "energy_meV_per_magnetic_atom": 198}]}, "ground_state": {"method": "r²SCAN", "program": "our DFT code", "energy_above_hull_meV_per_atom": 0}, "notes_on_the_results": {"notes": ["By their coarse meshes of k-points, the list's energies can be several meV off.", "The polarisation is averaged over about 0.1 eV, and is negative since it favours the minority spin.", "This is the lowest state found from ten collinear starts. The list's distances and energies, per Fe, are from rougher runs with fewer k-points, on the structure relaxed from parallel spins. With the two compared states relaxed and with the full k-points, the best other state of short period lies 27 meV per Fe higher. An order that turns over less often, as with two layers up and two down, lies closer to parallel spins, at +14.0 meV per Fe with the full k-points, but isn't counted as the best other state. The list leaves out further states, from +143 up."]}}